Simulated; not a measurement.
{"material": "amorphous La₁O₁.₀₉N₀.₂₇ on GaN", "family": "amorphous insulators on GaN and silicon carbide", "design": {"channel": "GaN", "host": "La", "guest": null, "share": 0.3, "nitrogen": 0.2}, "what": "one periodic stack of amorphous La₁O₁.₀₉N₀.₂₇ and GaN(0001), with two interfaces", "formula": "Ga120La41H18N133O51", "method": "Quenched from the melt with the learned potential PET-MAD, and partly relaxed in r²SCAN with the channel's inner planes held. The barriers use this stack's line-up, HSE06 edges for the channel, and dielectric-dependent PBE0 edges for the vibrating glass. The channel is two mirrored halves, whose backs are capped with hydrogen and face each other across a gap.", "check_against_measurements": {"summary": "Barriers for holes were compared with 18 photoemission values from three groups, mostly of simple oxides on GaN. A change of insulator within one group's values was 0.63 eV off, against 1.03 eV for predicting no change, but among the metal oxides alone it was hardly better than predicting no change. Barriers for electrons failed the same check (1.6 eV off, no better than no change), and oxynitrides, the interface's own dipole and the other properties are unchecked.", "properties": {"barrier for holes": {"bar": "missed, with an error in a change of 0.63 eV, where 0.5 was allowed and predicting no change gives 1.03", "least_change_taken_as_resolved": "0.65 eV"}}, "failed": {"barrier for electrons": "an error in a change of 1.63 eV, against a bar of 0.50 and 1.60 for predicting no change"}}, "known_limit": "Against 12 measured cases on GaN and SiC, ten of this method's conduction edges were within about 0.8 eV, as often high as low. MgO's was about 3 eV too low, and that of an oxide of Al and Ti 1.5 eV too high. So a change in the barrier for electrons between insulators was no better than predicting none.", "caveats": ["By our own rule, a cell is partly crystallised if its cations' strongest Bragg peak is over half a perfect crystal's. Glassy ones have 0.15 to 0.4 of it, and some lie between.", "The hybrid's gaps of these glasses can miss those of real films by about 2 eV either way. Silica's is 9.9 eV against a measured 8.9 (Afanas'ev and Stesmans, 2000), and MgO's barriers on GaN are 2.3 eV for holes and 0.1 for electrons, against a measured 1.2 and 2.8 (Supardan and colleagues, 2019)."], "against_photoemission": "This very pair wasn't compared. In the check's La₂O₃ on GaN, the barrier for holes is 0.97 eV below one group's measured value. Nitrogen moves the valence edge, and this design may miss by another amount.", "quench_ps": 13.8, "partly_crystallised": false, "strongest_bragg_peak_of_the_cations": 0.47, "barriers_ev": {"electrons": 0.828, "holes": -0.774}, "r2scan_gap_at_one_k_point_ev": 1.193, "largest_force_left_ev_angstrom": 0.142, "structure_from_learned_potential": {"lattice_angstrom": [[9.567, 5.524, 0.0], [-9.567, 5.524, 0.0], [0.0, 0.0, 49.207]], "sites_fractional": [["Ga", 0.0013, 0.5015, 0.5708], ["Ga", 0.1839, 0.847, 0.5708], ["Ga", 0.0011, 0.9927, 0.571], ["Ga", 0.1575, 0.3225, 0.5715], ["Ga", 0.3342, 0.6712, 0.5676], ["Ga", 0.3432, 0.1697, 0.5605], ["Ga", 0.4901, 0.4976, 0.5729], ["Ga", 0.6628, 0.8474, 0.5689], ["Ga", 0.5233, 0.0031, 0.5676], ["Ga", 0.6694, 0.3385, 0.5726], ["Ga", 0.8228, 0.6665, 0.5718], ["Ga", 0.8166, 0.1491, 0.5692], ["N", 0.1658, 0.6709, 0.5573], ["N", 0.3503, 0.0051, 0.5562], ["N", 0.1691, 0.1612, 0.5576], ["N", 0.3231, 0.4939, 0.5581], ["N", 0.4963, 0.8304, 0.5531], ["N", 0.506, 0.3416, 0.557], ["N", 0.6572, 0.67, 0.5592], ["N", 0.8433, 0.9987, 0.5557], ["N", 0.6707, 0.1798, 0.5553], ["N", 0.8335, 0.5045, 0.5585], ["N", 0.0032, 0.8288, 0.5587], ["N", 0.9913, 0.3252, 0.559], ["Ga", 0.1661, 0.6669, 0.5175], ["Ga", 0.3349, 0.9973, 0.5159], ["Ga", 0.164, 0.1659, 0.5166], ["Ga", 0.3324, 0.4991, 0.5179], ["Ga", 0.4997, 0.8326, 0.5151], ["Ga", 0.5048, 0.3379, 0.5166], ["Ga", 0.6654, 0.6673, 0.5183], ["Ga", 0.8346, 0.9998, 0.5166], ["Ga", 0.6675, 0.1693, 0.5165], ["Ga", 0.8336, 0.5007, 0.5183], ["Ga", 0.9998, 0.8319, 0.5182], ["Ga", 0.9985, 0.3324, 0.5182], ["N", 0.0, 0.5, 0.5044], ["N", 0.1667, 0.8333, 0.5044], ["N", 0.0, 0.0, 0.5044], ["N", 0.1667, 0.3333, 0.5044], ["N", 0.3333, 0.6667, 0.5044], ["N", 0.3333, 0.1667, 0.5044], ["N", 0.5, 0.5, 0.5044], ["N", 0.6667, 0.8333, 0.5044], ["N", 0.5, 0.0, 0.5044], ["N", 0.6667, 0.3333, 0.5044], ["N", 0.8333, 0.6667, 0.5044], ["N", 0.8333, 0.1667, 0.5044], ["Ga", 0.0, 0.5, 0.4646], ["Ga", 0.1667, 0.8333, 0.4646], ["Ga", 0.0, 0.0, 0.4646], ["Ga", 0.1667, 0.3333, 0.4646], ["Ga", 0.3333, 0.6667, 0.4646], ["Ga", 0.3333, 0.1667, 0.4646], ["Ga", 0.5, 0.5, 0.4646], ["Ga", 0.6667, 0.8333, 0.4646], ["Ga", 0.5, 0.0, 0.4646], ["Ga", 0.6667, 0.3333, 0.4646], ["Ga", 0.8333, 0.6667, 0.4646], ["Ga", 0.8333, 0.1667, 0.4646], ["N", 0.1667, 0.6667, 0.4516], ["N", 0.3333, 1.0, 0.4516], ["N", 0.1667, 0.1667, 0.4516], ["N", 0.3333, 0.5, 0.4516], ["N", 0.5, 0.8333, 0.4516], ["N", 0.5, 0.3333, 0.4516], ["N", 0.6667, 0.6667, 0.4516], ["N", 0.8333, 1.0, 0.4516], ["N", 0.6667, 0.1667, 0.4516], ["N", 0.8333, 0.5, 0.4516], ["N", 0.0, 0.8333, 0.4516], ["N", 1.0, 0.3333, 0.4516], ["Ga", 0.1667, 0.6667, 0.4119], ["Ga", 0.3333, 1.0, 0.4119], ["Ga", 0.1667, 0.1667, 0.4119], ["Ga", 0.3333, 0.5, 0.4119], ["Ga", 0.5, 0.8333, 0.4119], ["Ga", 0.5, 0.3333, 0.4119], ["Ga", 0.6667, 0.6667, 0.4119], ["Ga", 0.8333, 1.0, 0.4119], ["Ga", 0.6667, 0.1667, 0.4119], ["Ga", 0.8333, 0.5, 0.4119], ["Ga", 0.0, 0.8333, 0.4119], ["Ga", 1.0, 0.3333, 0.4119], ["N", 0.0, 0.5, 0.3988], ["N", 0.1667, 0.8333, 0.3988], ["N", 0.0, 0.0, 0.3988], ["N", 0.1667, 0.3333, 0.3988], ["N", 0.3333, 0.6667, 0.3988], ["N", 0.3333, 0.1667, 0.3988], ["N", 0.5, 0.5, 0.3988], ["N", 0.6667, 0.8333, 0.3988], ["N", 0.5, 0.0, 0.3988], ["N", 0.6667, 0.3333, 0.3988], ["N", 0.8333, 0.6667, 0.3988], ["N", 0.8333, 0.1667, 0.3988], ["Ga", 0.0, 0.5, 0.3591], ["Ga", 0.1667, 0.8333, 0.3591], ["Ga", 0.0, 0.0, 0.3591], ["Ga", 0.1667, 0.3333, 0.3591], ["Ga", 0.3333, 0.6667, 0.3591], ["Ga", 0.3333, 0.1667, 0.3591], ["Ga", 0.5, 0.5, 0.3591], ["Ga", 0.6667, 0.8333, 0.3591], ["Ga", 0.5, 0.0, 0.3591], ["Ga", 0.6667, 0.3333, 0.3591], ["Ga", 0.8333, 0.6667, 0.3591], ["Ga", 0.8333, 0.1667, 0.3591], ["N", 0.1667, 0.6667, 0.3461], ["N", 0.3333, 1.0, 0.3461], ["N", 0.1667, 0.1667, 0.3461], ["N", 0.3333, 0.5, 0.3461], ["N", 0.5, 0.8333, 0.3461], ["N", 0.5, 0.3333, 0.3461], ["N", 0.6667, 0.6667, 0.3461], ["N", 0.8333, 1.0, 0.3461], ["N", 0.6667, 0.1667, 0.3461], ["N", 0.8333, 0.5, 0.3461], ["N", 0.0, 0.8333, 0.3461], ["N", 1.0, 0.3333, 0.3461], ["H", 0.3333, 1.0, 0.3253], ["H", 0.1667, 0.1667, 0.3253], ["H", 0.3333, 0.5, 0.3253], ["H", 0.5, 0.8333, 0.3253], ["H", 0.6667, 0.6667, 0.3253], ["H", 0.6667, 0.1667, 0.3253], ["H", 0.8333, 0.5, 0.3253], ["H", 0.0, 0.8333, 0.3253], ["H", 1.0, 0.3333, 0.3253], ["Ga", 0.0003, 0.4985, 0.0062], ["Ga", 0.1628, 0.8283, 0.9996], ["Ga", 0.0095, 0.9993, 0.9994], ["Ga", 0.1577, 0.334, 0.9985], ["Ga", 0.354, 0.6711, 0.9974], ["Ga", 0.3385, 0.1729, 0.0106], ["Ga", 0.4956, 0.4918, 0.9985], ["Ga", 0.6745, 0.8555, 0.9989], ["Ga", 0.4958, 0.0052, 0.9982], ["Ga", 0.6755, 0.334, 0.9997], ["Ga", 0.8231, 0.6722, 0.9957], ["Ga", 0.8254, 0.1475, 0.9988], ["N", 0.1748, 0.6651, 0.0112], ["N", 0.3276, 0.9977, 0.0137], ["N", 0.169, 0.1719, 0.0134], ["N", 0.3314, 0.4958, 0.0122], ["N", 0.5033, 0.8445, 0.0131], ["N", 0.5109, 0.3365, 0.0145], ["N", 0.6574, 0.6698, 0.0112], ["N", 0.8475, 0.9999, 0.0151], ["N", 0.6666, 0.1641, 0.0125], ["N", 0.8357, 0.5086, 0.012], ["N", 0.9969, 0.8276, 0.0122], ["N", 0.9878, 0.3253, 0.0137], ["Ga", 0.1699, 0.6678, 0.0527], ["Ga", 0.3333, 0.9969, 0.0539], ["Ga", 0.1633, 0.1669, 0.0537], ["Ga", 0.3334, 0.4997, 0.052], ["Ga", 0.501, 0.8348, 0.0524], ["Ga", 0.5045, 0.3373, 0.0543], ["Ga", 0.6657, 0.6679, 0.0515], ["Ga", 0.8346, 0.9996, 0.0536], ["Ga", 0.6668, 0.1658, 0.0523], ["Ga", 0.8324, 0.502, 0.0527], ["Ga", 0.9984, 0.8321, 0.0521], ["Ga", 0.998, 0.3303, 0.0534], ["N", 0.0, 0.5, 0.0658], ["N", 0.1667, 0.8333, 0.0658], ["N", 0.0, 0.0, 0.0658], ["N", 0.1667, 0.3333, 0.0658], ["N", 0.3333, 0.6667, 0.0658], ["N", 0.3333, 0.1667, 0.0658], ["N", 0.5, 0.5, 0.0658], ["N", 0.6667, 0.8333, 0.0658], ["N", 0.5, 0.0, 0.0658], ["N", 0.6667, 0.3333, 0.0658], ["N", 0.8333, 0.6667, 0.0658], ["N", 0.8333, 0.1667, 0.0658], ["Ga", 0.0, 0.5, 0.1056], ["Ga", 0.1667, 0.8333, 0.1056], ["Ga", 0.0, 0.0, 0.1056], ["Ga", 0.1667, 0.3333, 0.1056], ["Ga", 0.3333, 0.6667, 0.1056], ["Ga", 0.3333, 0.1667, 0.1056], ["Ga", 0.5, 0.5, 0.1056], ["Ga", 0.6667, 0.8333, 0.1056], ["Ga", 0.5, 0.0, 0.1056], ["Ga", 0.6667, 0.3333, 0.1056], ["Ga", 0.8333, 0.6667, 0.1056], ["Ga", 0.8333, 0.1667, 0.1056], ["N", 0.1667, 0.6667, 0.1186], ["N", 0.3333, 1.0, 0.1186], ["N", 0.1667, 0.1667, 0.1186], ["N", 0.3333, 0.5, 0.1186], ["N", 0.5, 0.8333, 0.1186], ["N", 0.5, 0.3333, 0.1186], ["N", 0.6667, 0.6667, 0.1186], ["N", 0.8333, 1.0, 0.1186], ["N", 0.6667, 0.1667, 0.1186], ["N", 0.8333, 0.5, 0.1186], ["N", 0.0, 0.8333, 0.1186], ["N", 1.0, 0.3333, 0.1186], ["Ga", 0.1667, 0.6667, 0.1583], ["Ga", 0.3333, 1.0, 0.1583], ["Ga", 0.1667, 0.1667, 0.1583], ["Ga", 0.3333, 0.5, 0.1583], ["Ga", 0.5, 0.8333, 0.1583], ["Ga", 0.5, 0.3333, 0.1583], ["Ga", 0.6667, 0.6667, 0.1583], ["Ga", 0.8333, 1.0, 0.1583], ["Ga", 0.6667, 0.1667, 0.1583], ["Ga", 0.8333, 0.5, 0.1583], ["Ga", 0.0, 0.8333, 0.1583], ["Ga", 1.0, 0.3333, 0.1583], ["N", 0.0, 0.5, 0.1714], ["N", 0.1667, 0.8333, 0.1714], ["N", 0.0, 0.0, 0.1714], ["N", 0.1667, 0.3333, 0.1714], ["N", 0.3333, 0.6667, 0.1714], ["N", 0.3333, 0.1667, 0.1714], ["N", 0.5, 0.5, 0.1714], ["N", 0.6667, 0.8333, 0.1714], ["N", 0.5, 0.0, 0.1714], ["N", 0.6667, 0.3333, 0.1714], ["N", 0.8333, 0.6667, 0.1714], ["N", 0.8333, 0.1667, 0.1714], ["Ga", 0.0, 0.5, 0.2111], ["Ga", 0.1667, 0.8333, 0.2111], ["Ga", 0.0, 0.0, 0.2111], ["Ga", 0.1667, 0.3333, 0.2111], ["Ga", 0.3333, 0.6667, 0.2111], ["Ga", 0.3333, 0.1667, 0.2111], ["Ga", 0.5, 0.5, 0.2111], ["Ga", 0.6667, 0.8333, 0.2111], ["Ga", 0.5, 0.0, 0.2111], ["Ga", 0.6667, 0.3333, 0.2111], ["Ga", 0.8333, 0.6667, 0.2111], ["Ga", 0.8333, 0.1667, 0.2111], ["N", 0.1667, 0.6667, 0.2241], ["N", 0.3333, 1.0, 0.2241], ["N", 0.1667, 0.1667, 0.2241], ["N", 0.3333, 0.5, 0.2241], ["N", 0.5, 0.8333, 0.2241], ["N", 0.5, 0.3333, 0.2241], ["N", 0.6667, 0.6667, 0.2241], ["N", 0.8333, 1.0, 0.2241], ["N", 0.6667, 0.1667, 0.2241], ["N", 0.8333, 0.5, 0.2241], ["N", 0.0, 0.8333, 0.2241], ["N", 1.0, 0.3333, 0.2241], ["H", 0.3333, 1.0, 0.2449], ["H", 0.1667, 0.1667, 0.2449], ["H", 0.3333, 0.5, 0.2449], ["H", 0.5, 0.8333, 0.2449], ["H", 0.6667, 0.6667, 0.2449], ["H", 0.6667, 0.1667, 0.2449], ["H", 0.8333, 0.5, 0.2449], ["H", 0.0, 0.8333, 0.2449], ["H", 1.0, 0.3333, 0.2449], ["N", 0.4295, 0.6953, 0.9612], ["La", 0.5001, 0.6784, 0.6867], ["N", 0.9644, 0.8973, 0.7328], ["N", 0.2454, 0.9735, 0.9065], ["O", 0.2576, 0.583, 0.7196], ["N", 0.1405, 0.9952, 0.7881], ["O", 0.3467, 0.1437, 0.8507], ["La", 0.902, 0.8967, 0.8106], ["N", 0.7112, 0.669, 0.6963], ["N", 0.0199, 0.4912, 0.8492], ["O", 0.6671, 0.3358, 0.6101], ["O", 0.2146, 0.128, 0.6708], ["O", 0.5972, 0.7925, 0.646], ["O", 0.7996, 0.665, 0.6094], ["La", 0.8004, 0.9676, 0.6324], ["La", 0.3582, 0.0647, 0.8054], ["La", 0.128, 0.0636, 0.8763], ["La", 0.6469, 0.8021, 0.9358], ["La", 0.7929, 0.406, 0.8737], ["O", 0.6458, 0.5189, 0.7545], ["O", 0.0608, 0.0129, 0.962], ["N", 0.7451, 0.0086, 0.9664], ["La", 0.7206, 0.7728, 0.7448], ["O", 0.8997, 0.7014, 0.794], ["O", 0.3585, 0.4535, 0.6657], ["La", 0.1179, 0.3987, 0.817], ["O", 0.2801, 0.9101, 0.726], ["La", 0.1554, 0.294, 0.6906], ["O", 0.9877, 0.8538, 0.8504], ["O", 0.5882, 0.2462, 0.9009], ["La", 0.3134, 0.466, 0.9391], ["O", 0.2328, 0.5902, 0.9111], ["O", 0.8903, 0.9095, 0.9063], ["O", 0.1541, 0.2765, 0.8523], ["La", 0.6185, 0.4855, 0.6416], ["La", 0.0722, 0.1184, 0.7545], ["O", 0.8414, 0.5927, 0.9007], ["O", 0.4724, 0.3196, 0.8006], ["La", 0.1177, 0.6273, 0.6868], ["N", 0.609, 0.8841, 0.7204], ["La", 0.9833, 0.7886, 0.9312], ["O", 0.9632, 0.2366, 0.7263], ["O", 0.8505, 0.3429, 0.7835], ["O", 0.094, 0.8068, 0.6662], ["La", 0.7181, 0.1242, 0.7649], ["La", 0.2209, 0.1363, 0.6265], ["O", 0.5046, 0.975, 0.7842], ["La", 0.4688, 0.7642, 0.8142], ["La", 0.0544, 0.4623, 0.7524], ["O", 0.3655, 0.7134, 0.6037], ["La", 0.323, 0.798, 0.9349], ["O", 0.923, 0.064, 0.6729], ["O", 0.0214, 0.512, 0.6083], ["N", 0.6637, 0.9969, 0.5949], ["O", 0.7016, 0.3365, 0.9627], ["La", 0.7515, 0.0988, 0.6986], ["N", 0.174, 0.6576, 0.7861], ["O", 0.0642, 0.4098, 0.6641], ["La", 0.4362, 0.3841, 0.8453], ["O", 0.3208, 0.7146, 0.6607], ["La", 0.7324, 0.4685, 0.7964], ["O", 0.6882, 0.092, 0.6531], ["O", 0.1668, 0.8312, 0.962], ["La", 0.3946, 0.8023, 0.7458], ["La", 0.096, 0.7134, 0.8287], ["O", 0.2292, 0.9089, 0.6073], ["N", 0.1091, 0.3269, 0.9621], ["O", 0.5694, 0.6049, 0.9062], ["La", 0.3918, 0.1435, 0.7061], ["O", 0.4483, 0.4498, 0.6089], ["La", 0.9491, 0.8713, 0.6878], ["O", 0.4593, 0.0355, 0.9618], ["O", 0.3649, 0.5146, 0.8184], ["O", 0.3405, 0.8741, 0.8377], ["O", 0.004, 0.982, 0.6092], ["O", 0.6349, 0.2002, 0.7256], ["La", 0.2922, 0.106, 0.9457], ["O", 0.1644, 0.3476, 0.7741], ["La", 0.261, 0.509, 0.6295], ["La", 0.7247, 0.4713, 0.7107], ["O", 0.5034, 0.6888, 0.7712], ["O", 0.8836, 0.2626, 0.9053], ["O", 0.8597, 0.5183, 0.6589], ["O", 0.6784, 0.8057, 0.834], ["O", 0.4512, 0.3963, 0.9637], ["La", 0.6482, 0.471, 0.934], ["O", 0.5389, 0.9337, 0.9111], ["O", 0.8383, 0.0041, 0.7756], ["O", 0.2973, 0.2612, 0.7289], ["N", 0.7853, 0.6813, 0.9581], ["La", 0.847, 0.3341, 0.6375], ["O", 0.9678, 0.5825, 0.7254], ["N", 0.6842, 0.4923, 0.8443], ["O", 0.1385, 0.2826, 0.6086], ["La", 0.409, 0.4434, 0.769], ["La", 0.4577, 0.897, 0.6333], ["La", 0.9731, 0.1362, 0.9372], ["O", 0.1981, 0.2282, 0.9131], ["La", 0.0789, 0.797, 0.7569], ["O", 0.5569, 0.3226, 0.6773], ["La", 0.4335, 0.0227, 0.8781], ["La", 0.0154, 0.7168, 0.6253], ["La", 0.6732, 0.1515, 0.9359], ["La", 0.7496, 0.7138, 0.8713], ["La", 0.0962, 0.4031, 0.886]]}, "structure_after_r2scan": {"lattice_angstrom": [[9.567, 5.524, 0.0], [-9.567, 5.524, 0.0], [0.0, 0.0, 49.207]], "sites_fractional": [["Ga", 0.999, 0.5022, 0.5714], ["Ga", 0.1841, 0.846, 0.5711], ["Ga", 0.0015, 0.9924, 0.5719], ["Ga", 0.155, 0.3223, 0.5717], ["Ga", 0.3343, 0.6706, 0.5681], ["Ga", 0.3418, 0.1696, 0.5614], ["Ga", 0.4864, 0.4941, 0.5731], ["Ga", 0.6608, 0.8471, 0.5694], ["Ga", 0.522, 0.0034, 0.5681], ["Ga", 0.6681, 0.3387, 0.5723], ["Ga", 0.8201, 0.6661, 0.572], ["Ga", 0.8153, 0.1491, 0.5695], ["N", 0.1656, 0.6702, 0.5574], ["N", 0.3491, 0.0054, 0.5562], ["N", 0.1679, 0.1615, 0.5576], ["N", 0.3214, 0.4931, 0.558], ["N", 0.4953, 0.8307, 0.5533], ["N", 0.5046, 0.3406, 0.5567], ["N", 0.6541, 0.6688, 0.5592], ["N", 0.8425, 0.9981, 0.5562], ["N", 0.6697, 0.1792, 0.5552], ["N", 0.8323, 0.5051, 0.5583], ["N", 0.0028, 0.8285, 0.5588], ["N", 0.9898, 0.3264, 0.5589], ["Ga", 0.166, 0.6669, 0.5179], ["Ga", 0.3351, 0.9978, 0.5163], ["Ga", 0.1639, 0.1659, 0.517], ["Ga", 0.3321, 0.499, 0.5182], ["Ga", 0.4996, 0.8326, 0.5154], ["Ga", 0.5043, 0.3375, 0.5168], ["Ga", 0.6646, 0.6671, 0.5187], ["Ga", 0.8347, 0.9996, 0.5171], ["Ga", 0.6674, 0.1692, 0.5166], ["Ga", 0.8335, 0.5009, 0.5185], ["Ga", 0.9997, 0.8318, 0.5187], ["Ga", 0.998, 0.3326, 0.5185], ["N", 0.0, 0.5, 0.5044], ["N", 0.1667, 0.8333, 0.5044], ["N", 0.0, 0.0, 0.5044], ["N", 0.1667, 0.3333, 0.5044], ["N", 0.3333, 0.6667, 0.5044], ["N", 0.3333, 0.1667, 0.5044], ["N", 0.5, 0.5, 0.5044], ["N", 0.6667, 0.8333, 0.5044], ["N", 0.5, 0.0, 0.5044], ["N", 0.6667, 0.3333, 0.5044], ["N", 0.8333, 0.6667, 0.5044], ["N", 0.8333, 0.1667, 0.5044], ["Ga", 0.0, 0.5, 0.4646], ["Ga", 0.1667, 0.8333, 0.4646], ["Ga", 0.0, 0.0, 0.4646], ["Ga", 0.1667, 0.3333, 0.4646], ["Ga", 0.3333, 0.6667, 0.4646], ["Ga", 0.3333, 0.1667, 0.4646], ["Ga", 0.5, 0.5, 0.4646], ["Ga", 0.6667, 0.8333, 0.4646], ["Ga", 0.5, 0.0, 0.4646], ["Ga", 0.6667, 0.3333, 0.4646], ["Ga", 0.8333, 0.6667, 0.4646], ["Ga", 0.8333, 0.1667, 0.4646], ["N", 0.1667, 0.6667, 0.4516], ["N", 0.3333, 1.0, 0.4516], ["N", 0.1667, 0.1667, 0.4516], ["N", 0.3333, 0.5, 0.4516], ["N", 0.5, 0.8333, 0.4516], ["N", 0.5, 0.3333, 0.4516], ["N", 0.6667, 0.6667, 0.4516], ["N", 0.8333, 1.0, 0.4516], ["N", 0.6667, 0.1667, 0.4516], ["N", 0.8333, 0.5, 0.4516], ["N", 0.0, 0.8333, 0.4516], ["N", 1.0, 0.3333, 0.4516], ["Ga", 0.1667, 0.6667, 0.4119], ["Ga", 0.3333, 1.0, 0.4119], ["Ga", 0.1667, 0.1667, 0.4119], ["Ga", 0.3333, 0.5, 0.4119], ["Ga", 0.5, 0.8333, 0.4119], ["Ga", 0.5, 0.3333, 0.4119], ["Ga", 0.6667, 0.6667, 0.4119], ["Ga", 0.8333, 1.0, 0.4119], ["Ga", 0.6667, 0.1667, 0.4119], ["Ga", 0.8333, 0.5, 0.4119], ["Ga", 0.0, 0.8333, 0.4119], ["Ga", 1.0, 0.3333, 0.4119], ["N", 0.0, 0.5, 0.3988], ["N", 0.1667, 0.8333, 0.3988], ["N", 0.0, 0.0, 0.3988], ["N", 0.1667, 0.3333, 0.3988], ["N", 0.3333, 0.6667, 0.3988], ["N", 0.3333, 0.1667, 0.3988], ["N", 0.5, 0.5, 0.3988], ["N", 0.6667, 0.8333, 0.3988], ["N", 0.5, 0.0, 0.3988], ["N", 0.6667, 0.3333, 0.3988], ["N", 0.8333, 0.6667, 0.3988], ["N", 0.8333, 0.1667, 0.3988], ["Ga", 0.0, 0.5, 0.3591], ["Ga", 0.1667, 0.8333, 0.3591], ["Ga", 0.0, 0.0, 0.3591], ["Ga", 0.1667, 0.3333, 0.3591], ["Ga", 0.3333, 0.6667, 0.3591], ["Ga", 0.3333, 0.1667, 0.3591], ["Ga", 0.5, 0.5, 0.3591], ["Ga", 0.6667, 0.8333, 0.3591], ["Ga", 0.5, 0.0, 0.3591], ["Ga", 0.6667, 0.3333, 0.3591], ["Ga", 0.8333, 0.6667, 0.3591], ["Ga", 0.8333, 0.1667, 0.3591], ["N", 0.1667, 0.6667, 0.3461], ["N", 0.3333, 1.0, 0.3461], ["N", 0.1667, 0.1667, 0.3461], ["N", 0.3333, 0.5, 0.3461], ["N", 0.5, 0.8333, 0.3461], ["N", 0.5, 0.3333, 0.3461], ["N", 0.6667, 0.6667, 0.3461], ["N", 0.8333, 1.0, 0.3461], ["N", 0.6667, 0.1667, 0.3461], ["N", 0.8333, 0.5, 0.3461], ["N", 0.0, 0.8333, 0.3461], ["N", 1.0, 0.3333, 0.3461], ["H", 0.3333, 1.0, 0.3253], ["H", 0.1667, 0.1667, 0.3253], ["H", 0.3333, 0.5, 0.3253], ["H", 0.5, 0.8333, 0.3253], ["H", 0.6667, 0.6667, 0.3253], ["H", 0.6667, 0.1667, 0.3253], ["H", 0.8333, 0.5, 0.3253], ["H", 0.0, 0.8333, 0.3253], ["H", 1.0, 0.3333, 0.3253], ["Ga", 0.0001, 0.4965, 0.0052], ["Ga", 0.1608, 0.8266, 0.9996], ["Ga", 0.0086, 0.9979, 0.9996], ["Ga", 0.1574, 0.3337, 0.9981], ["Ga", 0.3533, 0.6694, 0.9973], ["Ga", 0.3376, 0.1728, 0.0094], ["Ga", 0.4946, 0.4918, 0.9986], ["Ga", 0.6726, 0.8535, 0.9986], ["Ga", 0.4945, 0.0035, 0.9985], ["Ga", 0.6744, 0.333, 0.0], ["Ga", 0.8227, 0.6712, 0.9956], ["Ga", 0.8235, 0.145, 0.9988], ["N", 0.174, 0.6639, 0.0115], ["N", 0.326, 0.9973, 0.0137], ["N", 0.1684, 0.1712, 0.0134], ["N", 0.3306, 0.4949, 0.0126], ["N", 0.5024, 0.8433, 0.0132], ["N", 0.51, 0.3355, 0.0146], ["N", 0.657, 0.6692, 0.0113], ["N", 0.8463, 0.9979, 0.0152], ["N", 0.6655, 0.1629, 0.0128], ["N", 0.836, 0.5073, 0.0121], ["N", 0.9959, 0.8267, 0.0126], ["N", 0.9869, 0.3236, 0.0136], ["Ga", 0.1697, 0.6673, 0.0523], ["Ga", 0.3329, 0.9972, 0.0535], ["Ga", 0.1636, 0.1671, 0.0533], ["Ga", 0.3332, 0.4997, 0.0519], ["Ga", 0.5008, 0.8346, 0.0523], ["Ga", 0.504, 0.3368, 0.054], ["Ga", 0.6655, 0.6679, 0.0512], ["Ga", 0.8345, 0.9993, 0.0534], ["Ga", 0.6667, 0.1657, 0.0522], ["Ga", 0.8328, 0.5022, 0.0524], ["Ga", 0.9982, 0.8319, 0.052], ["Ga", 0.9978, 0.3303, 0.053], ["N", 0.0, 0.5, 0.0658], ["N", 0.1667, 0.8333, 0.0658], ["N", 0.0, 0.0, 0.0658], ["N", 0.1667, 0.3333, 0.0658], ["N", 0.3333, 0.6667, 0.0658], ["N", 0.3333, 0.1667, 0.0658], ["N", 0.5, 0.5, 0.0658], ["N", 0.6667, 0.8333, 0.0658], ["N", 0.5, 0.0, 0.0658], ["N", 0.6667, 0.3333, 0.0658], ["N", 0.8333, 0.6667, 0.0658], ["N", 0.8333, 0.1667, 0.0658], ["Ga", 0.0, 0.5, 0.1056], ["Ga", 0.1667, 0.8333, 0.1056], ["Ga", 0.0, 0.0, 0.1056], ["Ga", 0.1667, 0.3333, 0.1056], ["Ga", 0.3333, 0.6667, 0.1056], ["Ga", 0.3333, 0.1667, 0.1056], ["Ga", 0.5, 0.5, 0.1056], ["Ga", 0.6667, 0.8333, 0.1056], ["Ga", 0.5, 0.0, 0.1056], ["Ga", 0.6667, 0.3333, 0.1056], ["Ga", 0.8333, 0.6667, 0.1056], ["Ga", 0.8333, 0.1667, 0.1056], ["N", 0.1667, 0.6667, 0.1186], ["N", 0.3333, 1.0, 0.1186], ["N", 0.1667, 0.1667, 0.1186], ["N", 0.3333, 0.5, 0.1186], ["N", 0.5, 0.8333, 0.1186], ["N", 0.5, 0.3333, 0.1186], ["N", 0.6667, 0.6667, 0.1186], ["N", 0.8333, 1.0, 0.1186], ["N", 0.6667, 0.1667, 0.1186], ["N", 0.8333, 0.5, 0.1186], ["N", 0.0, 0.8333, 0.1186], ["N", 1.0, 0.3333, 0.1186], ["Ga", 0.1667, 0.6667, 0.1583], ["Ga", 0.3333, 1.0, 0.1583], ["Ga", 0.1667, 0.1667, 0.1583], ["Ga", 0.3333, 0.5, 0.1583], ["Ga", 0.5, 0.8333, 0.1583], ["Ga", 0.5, 0.3333, 0.1583], ["Ga", 0.6667, 0.6667, 0.1583], ["Ga", 0.8333, 1.0, 0.1583], ["Ga", 0.6667, 0.1667, 0.1583], ["Ga", 0.8333, 0.5, 0.1583], ["Ga", 0.0, 0.8333, 0.1583], ["Ga", 1.0, 0.3333, 0.1583], ["N", 0.0, 0.5, 0.1714], ["N", 0.1667, 0.8333, 0.1714], ["N", 0.0, 0.0, 0.1714], ["N", 0.1667, 0.3333, 0.1714], ["N", 0.3333, 0.6667, 0.1714], ["N", 0.3333, 0.1667, 0.1714], ["N", 0.5, 0.5, 0.1714], ["N", 0.6667, 0.8333, 0.1714], ["N", 0.5, 0.0, 0.1714], ["N", 0.6667, 0.3333, 0.1714], ["N", 0.8333, 0.6667, 0.1714], ["N", 0.8333, 0.1667, 0.1714], ["Ga", 0.0, 0.5, 0.2111], ["Ga", 0.1667, 0.8333, 0.2111], ["Ga", 0.0, 0.0, 0.2111], ["Ga", 0.1667, 0.3333, 0.2111], ["Ga", 0.3333, 0.6667, 0.2111], ["Ga", 0.3333, 0.1667, 0.2111], ["Ga", 0.5, 0.5, 0.2111], ["Ga", 0.6667, 0.8333, 0.2111], ["Ga", 0.5, 0.0, 0.2111], ["Ga", 0.6667, 0.3333, 0.2111], ["Ga", 0.8333, 0.6667, 0.2111], ["Ga", 0.8333, 0.1667, 0.2111], ["N", 0.1667, 0.6667, 0.2241], ["N", 0.3333, 1.0, 0.2241], ["N", 0.1667, 0.1667, 0.2241], ["N", 0.3333, 0.5, 0.2241], ["N", 0.5, 0.8333, 0.2241], ["N", 0.5, 0.3333, 0.2241], ["N", 0.6667, 0.6667, 0.2241], ["N", 0.8333, 1.0, 0.2241], ["N", 0.6667, 0.1667, 0.2241], ["N", 0.8333, 0.5, 0.2241], ["N", 0.0, 0.8333, 0.2241], ["N", 1.0, 0.3333, 0.2241], ["H", 0.3333, 1.0, 0.2449], ["H", 0.1667, 0.1667, 0.2449], ["H", 0.3333, 0.5, 0.2449], ["H", 0.5, 0.8333, 0.2449], ["H", 0.6667, 0.6667, 0.2449], ["H", 0.6667, 0.1667, 0.2449], ["H", 0.8333, 0.5, 0.2449], ["H", 0.0, 0.8333, 0.2449], ["H", 1.0, 0.3333, 0.2449], ["N", 0.4294, 0.6915, 0.9616], ["La", 0.4879, 0.6721, 0.6869], ["N", 0.947, 0.8911, 0.731], ["N", 0.2398, 0.9664, 0.9063], ["O", 0.2357, 0.5694, 0.7207], ["N", 0.1225, 0.9858, 0.7881], ["O", 0.3319, 0.1341, 0.8507], ["La", 0.8878, 0.8966, 0.8112], ["N", 0.6868, 0.6504, 0.6968], ["N", 0.0059, 0.4828, 0.8509], ["O", 0.6619, 0.3354, 0.6094], ["O", 0.207, 0.1318, 0.6704], ["O", 0.6047, 0.8023, 0.648], ["O", 0.7935, 0.6667, 0.6091], ["La", 0.8041, 0.9813, 0.6325], ["La", 0.341, 0.0557, 0.805], ["La", 0.1172, 0.0579, 0.8758], ["La", 0.6469, 0.8031, 0.9348], ["La", 0.7757, 0.395, 0.8725], ["O", 0.6173, 0.4991, 0.7534], ["O", 0.0602, 0.011, 0.9627], ["N", 0.7444, 0.0075, 0.9669], ["La", 0.7042, 0.7563, 0.7464], ["O", 0.8513, 0.7041, 0.7877], ["O", 0.3391, 0.4456, 0.6647], ["La", 0.0963, 0.3897, 0.8172], ["O", 0.2563, 0.8879, 0.7237], ["La", 0.1382, 0.2902, 0.6907], ["O", 0.9712, 0.8439, 0.8512], ["O", 0.5758, 0.2406, 0.903], ["La", 0.3151, 0.4652, 0.9375], ["O", 0.2337, 0.5906, 0.9109], ["O", 0.882, 0.9027, 0.9078], ["O", 0.1372, 0.2678, 0.8537], ["La", 0.6059, 0.4856, 0.6422], ["La", 0.047, 0.1084, 0.7537], ["O", 0.8299, 0.5812, 0.9005], ["O", 0.4528, 0.3113, 0.8003], ["La", 0.1093, 0.6374, 0.6883], ["N", 0.5905, 0.8705, 0.7208], ["La", 0.9781, 0.7814, 0.9301], ["O", 0.927, 0.2219, 0.7286], ["O", 0.8221, 0.3306, 0.7841], ["O", 0.0862, 0.8149, 0.6665], ["La", 0.6989, 0.115, 0.7646], ["La", 0.2271, 0.1508, 0.6273], ["O", 0.4833, 0.9622, 0.7842], ["La", 0.4568, 0.7576, 0.8147], ["La", 0.0296, 0.4506, 0.7524], ["O", 0.3682, 0.7086, 0.6041], ["La", 0.3186, 0.7933, 0.9354], ["O", 0.9132, 0.0683, 0.6738], ["O", 0.0152, 0.5148, 0.6088], ["N", 0.66, 0.9964, 0.5951], ["O", 0.6982, 0.3344, 0.9633], ["La", 0.7276, 0.0848, 0.6986], ["N", 0.1365, 0.6406, 0.7882], ["O", 0.0505, 0.4141, 0.6651], ["La", 0.4168, 0.3754, 0.8441], ["O", 0.3125, 0.7152, 0.6607], ["La", 0.7129, 0.4652, 0.7953], ["O", 0.6775, 0.0954, 0.6525], ["O", 0.1559, 0.8172, 0.9624], ["La", 0.3802, 0.7932, 0.7456], ["La", 0.0858, 0.7073, 0.831], ["O", 0.2353, 0.9068, 0.6072], ["N", 0.1102, 0.3316, 0.9619], ["O", 0.5608, 0.5991, 0.9078], ["La", 0.3658, 0.1254, 0.7052], ["O", 0.434, 0.4319, 0.6082], ["La", 0.9159, 0.8537, 0.6871], ["O", 0.4549, 0.029, 0.9627], ["O", 0.3424, 0.5087, 0.8196], ["O", 0.3302, 0.8644, 0.8383], ["O", 0.007, 0.981, 0.6097], ["O", 0.6027, 0.1837, 0.7246], ["La", 0.291, 0.1033, 0.944], ["O", 0.1405, 0.3361, 0.7741], ["La", 0.2405, 0.5074, 0.6302], ["La", 0.702, 0.4546, 0.7108], ["O", 0.4819, 0.6749, 0.7711], ["O", 0.8745, 0.2528, 0.906], ["O", 0.8491, 0.5289, 0.6591], ["O", 0.6638, 0.8022, 0.8351], ["O", 0.4479, 0.3965, 0.9645], ["La", 0.6433, 0.4662, 0.934], ["O", 0.5323, 0.9313, 0.9115], ["O", 0.8168, 0.9945, 0.776], ["O", 0.2739, 0.2475, 0.7283], ["N", 0.7841, 0.6784, 0.9583], ["La", 0.8326, 0.3393, 0.6394], ["O", 0.9461, 0.5727, 0.7253], ["N", 0.6702, 0.4872, 0.8445], ["O", 0.1253, 0.2806, 0.6085], ["La", 0.3838, 0.4304, 0.7679], ["La", 0.4542, 0.8968, 0.6334], ["La", 0.9733, 0.1342, 0.9376], ["O", 0.1938, 0.2188, 0.914], ["La", 0.0575, 0.7892, 0.7569], ["O", 0.5438, 0.3131, 0.6746], ["La", 0.4254, 0.0167, 0.8779], ["La", 0.0111, 0.7259, 0.6259], ["La", 0.6687, 0.1483, 0.9359], ["La", 0.7357, 0.7028, 0.8706], ["La", 0.0851, 0.4005, 0.8867]]}, "definitions": "The barrier for holes is the channel's valence edge less the insulator's, and that for electrons is the insulator's conduction edge less the channel's. By our own rule, the glass's valence edge passes over one filled level for every 20 anions, which in oxides usually puts it 0.2 to 0.7 eV under the highest, and with nitrogen can put it further. Its conduction edge passes over up to as many empty levels that are spread over fewer than ten atoms.", "run_times": ["r²SCAN and HSE06 on the channel's crystal (4 atoms): 11 s on 16 vCPUs (Intel Xeon).", "melt, quench and vibrations of the glass with PET-MAD, 6 runs (92 atoms): 1,346 to 2,414 s each on 4 vCPUs (AMD EPYC).", "r²SCAN relaxation of the glass in the DFT code, 6 runs (92 atoms): 142 to 926 s each on 16 vCPUs (AMD EPYC, Intel Xeon).", "levels of the glass in the DFT code, once with HSE06 and twice with dielectric-dependent PBE0, 6 runs (92 atoms): 283 to 610 s each on 16 vCPUs (AMD EPYC, Intel Xeon).", "melt and quench of the insulator on the channel with PET-MAD, 10 runs (273 atoms): 630 to 2,252 s each on 16 vCPUs (AMD EPYC, Intel Xeon).", "r²SCAN relaxation of the stack in the DFT code, 10 runs (363 atoms): 687 to 2,094 s each on 16 vCPUs (AMD EPYC, Intel Xeon)."]}